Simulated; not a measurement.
{"formula": "HfZr3O8", "space_group": "P1", "property": "point defect", "of": {"defect": "Al on Hf's site"}, "method": {"name": "DD-RSH-CAM supercell at one k-point, with the atoms relaxed from where r²SCAN left them after a search in PBEsol, and corrected for its size, with r²SCAN's changes of energy in a larger supercell of 192 atoms", "program": "VASP 6.6.1, with our DFT code for the band gap and the permittivities, and pydefect 0.10.1 for the correction", "known_error": "Four deep acceptors' levels were 0.4 to 1.2 eV deeper than measured; those tests had no larger supercell and no relaxation in the hybrid."}, "notes": ["Charges from +1 to −1 were calculated, in a supercell of 96 atoms whose images lie 10.6 Å apart. There, at one mean-value k-point, away from Γ, VASP relaxed 25 defect structures with PBEsol, and then, with r²SCAN, the best at each charge that the defect held. A relaxation stops, often at its first step in the second functional, once it is predicted to gain under 4 meV more in the first or 8 meV in the second, and that gain is counted. One that runs out of steps may have up to 50 meV left. The size correction (after Kumagai and Oba) uses a static permittivity of 21 to 27 by axis.", "This Al has no valence electron left to give once the defect's charge is −1, so at +1 the further holes are on the host's atoms, some of which may have formed a new bond. Only the nearest neighbours are listed, so longer bonds may be left out.", "The remaining notes are on the crystal's structure and ground state.", "The gap in r²SCAN is typically 20 to 30% too narrow, by our tests."], "values": {"host_band_gap_eV": 6.55, "stable_charges": [1, -1], "transition_levels": [{"charges": "+1/-1", "above_valence_band_eV": 2.08, "below_conduction_band_eV": 4.47}]}, "structure": {"cell": {"a": 5.062, "b": 5.088, "c": 5.276, "alpha": 89.92, "beta": 89.98, "gamma": 89.85}, "sites": [["Hf", "1a", 0, 0, 0], ["Zr", "1a", 0.0015, 0.4996, 0.5627], ["Zr", "1a", 0.534, 0.9992, 0.501], ["Zr", "1a", 0.5339, 0.4999, 0.0624], ["O", "1a", 0.1996, 0.8585, 0.6688], ["O", "1a", 0.2, 0.3551, 0.8999], ["O", "1a", 0.3337, 0.8597, 0.1672], ["O", "1a", 0.3392, 0.361, 0.4006], ["O", "1a", 0.732, 0.7508, 0.8025], ["O", "1a", 0.7329, 0.2495, 0.7626], ["O", "1a", 0.8059, 0.7519, 0.3005], ["O", "1a", 0.807, 0.2502, 0.261]], "relaxed_in": "r²SCAN", "starting_structure": "an ordered model of a disordered alloy, made by putting other elements into a structure from the Materials Project or the Crystallography Open Database and relaxing it with the learned potential PET-OMat"}, "ground_state": {"method": "r²SCAN", "program": "our DFT code", "energy_above_hull_meV_per_atom": 18, "magnetic_order": "none"}, "notes_on_the_results": {"notes": ["VASP then relaxed the perfect cell and three of the defect's structures in DD-RSH-CAM, on the same lattice. The perfect cell's atoms moved by up to 0.05 Å, which gained 0.17 eV, and the defect's structures were given the same moves beforehand. The valence-band top is the perfect cell's highest level, moved by r²SCAN's step from its k-point to the true top. The gap of 6.55 eV is DD-RSH-CAM's by our DFT code on r²SCAN's structure, plus the 0.06 eV by which relaxing widened it at the cell's k-point. These values leave out spin–orbit coupling, which hardly changes the ground state's gap. DD-RSH-CAM's share of exact exchange falls from 100% at short range to 20% at long range, which is the inverse of the crystal's electronic permittivity, and is half way between at 0.3 Å. Where a band edge is made of d levels whose shell isn't full, DD-RSH-CAM's gap can be far too wide: by 1 to 3 eV in the monoxides from MnO to NiO (Liu et al., 2020, J. Phys.: Condens. Matter 32, 015502). In our tests it is 0.7 eV too wide in TiO₂, whose shell is empty, and in LiCoO₂, whose cobalt has no moment, it is 6.5 eV where HSE06 gives 4.2.", "With r²SCAN, VASP also relaxed the states that are stable or nearly so in a larger supercell, of 192 atoms whose images lie 14.3 Å apart, and corrected them likewise. That changed their energies by 0.00 eV at +1, +0.02 eV at 0 and +0.02 eV at −1. DD-RSH-CAM wasn't run in that cell, and its energies at those charges are given the same changes.", "As the Fermi level rises through the gap, the defect's charge goes from +1 to −1. (+1/−1) lies 2.08 eV above the valence-band top and 4.47 eV below the conduction-band bottom. It takes more than one electron at once (negative U), and there the charge 0 lies 0.11 eV higher.", "Counting from the valence-band top, the study from r²SCAN's energies, in HSE06's gap of 5.5 eV, has (+1/−1) at 1.19 eV. That puts (+1/−1) 4.35 eV below HSE06's conduction-band bottom.", "At a charge of −1, it has 6 O at 1.89 to 2.14 Å, where Hf had 7 O at 2.03 to 2.31 Å (of which 1 O is now 2.91 Å away), and lies 0.3 Å off the site. At a charge of +1, it has 6 O at 1.82 to 2.27 Å, where Hf had 7 O at 2.03 to 2.31 Å (of which 1 O is now 2.83 Å away), and lies 0.5 Å off the site, and one O atom has moved 1.1 Å off its site.", "The defect's own relaxation in DD-RSH-CAM gained 0.09 eV at +1, 0.18 eV at 0 and 0.03 eV at −1.", "The following capture's numbers are only for information, and aren't settled, since one of its two states isn't counted as stable. At a charge of 0 the defect can capture an electron from the conduction-band bottom, which frees 4.58 eV. The atoms then move, by 3.0 amu^½ Å in mass-weighted distance, and give 1.62 eV to phonons, so the emission peaks at 2.95 eV. Of that relaxation, 0.34 eV is the correction for the cell's size, mostly for the ions' polarisation beyond it. The motion and its forces are only those within the cell. By the forces that set off that motion, the phonons' mean energy is 53 meV, and so the Huang–Rhys factor is 31. That makes the band 0.69 eV wide at half its height in the cold, and 0.79 eV at 300 K. The two states' parabolas cross 1.3 eV up, which is the classical barrier to capture without light. Any error in DD-RSH-CAM's gap passes into these energies. This capture is at the level (0/−1), 1.97 eV above the valence-band top and 4.58 eV below the conduction-band bottom. That isn't among the levels above, since the state at a charge of 0 misses being stable by 0.11 eV where it comes nearest. In that state, with one unpaired electron and 80% of the atoms' spin on one O, it has 6 O at 1.90 to 1.99 Å, where Hf had 7 O at 2.03 to 2.31 Å (of which 1 O is now 2.93 Å away), and lies 0.4 Å off the site."]}, "run_times": {"this_property": ["Our DFT code, r²SCAN DFPT permittivity and Born charges with their ground state (12 atoms, 72 k-points, further k-points of its own for the field's response): 3 s on one H100 GPU.", "Our DFT code, RPA@r²SCAN dielectric matrix at one q-point with its ground state (12 atoms, 4 k-points, 1,220 empty bands, 150 eV screening cutoff): 15 s on 16 vCPUs (AMD EPYC).", "Our DFT code, DD-RSH-CAM single point (12 atoms, 36 k-points): 28 s on 16 vCPUs (AMD EPYC 9R45).", "Our DFT code, DD-RSH-CAM's screened stand-in single point with band energies (12 atoms, 36 k-points, bands at 8 k-points): 79 s on 16 vCPUs (AMD EPYC).", "Our DFT code, r²SCAN single point (12 atoms, 72 k-points): 7 s on 4 vCPUs (AMD EPYC 9R45).", "Our DFT code, HSE06 single point with band energies (12 atoms, 36 k-points, bands at 8 k-points): 76 s on 16 vCPUs (AMD EPYC).", "Our DFT code, r²SCAN single point with band energies (12 atoms, 128 k-points, bands at 4 k-points): 14 s on 4 vCPUs (Intel Xeon 6975P-C).", "Our DFT code, r²SCAN DFPT Γ-point phonons, permittivity and Born charges with their ground state (12 atoms, 72 k-points, further k-points of its own for the field's response): 3.4 min on 4 vCPUs (Intel Xeon Platinum 8259CL).", "pydefect, finite-size charge corrections, 30 runs: 1 to 3 s each on 4 vCPUs, summing to 57 s.", "Its runs, timed or not, include those on the perfect crystal, and the semilocal search for the defect's structures."]}}